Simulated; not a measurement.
{"formula": "Ca3Cd2P4", "space_group": "C2/m", "property": "band gap", "method": {"name": "HSE06, without phonons or spin–orbit coupling, but for the values that name the coupling", "program": "dft", "known_error": "In our tests on 27 semiconductors to which it gave under 1 eV, HSE06 missed the measured gap by 0.2 eV on average."}, "notes": ["HSE06's band edges were sought on its k-mesh, at points where the ground state's bands lie at or near their edges, and where its own levels pointed to a narrower gap. So a place that symmetry doesn't fix is usually taken from those bands, and is only rough.", "The change that spin–orbit coupling makes to the gap is from HSE06 made self-consistent with it.", "Coordinates of k are in the reciprocal axes of the conventional cell."], "caution": "Some of these results are doubtful; see the notes after them.", "structure": {"cell": {"a": 15.354, "b": 4.231, "c": 6.724, "beta": 113}, "sites": [["Ca", "2a", 0, 0, 0], ["Ca", "4i", 0.1427, 0, 0.5633], ["Cd", "4i", 0.3338, 0, 0.0275], ["P", "4i", 0.2089, 0, 0.2187], ["P", "4i", 0.4962, 0, 0.6647]], "relaxed_in": "r²SCAN", "starting_structure": "a calculated one from the Open Quantum Materials Database"}, "values": {"band_gap_eV": 0.22, "gap_type": "indirect", "valence_top_at": "zone-boundary point k = (1, 0, −0.5)", "conduction_bottom_at": "near k = (0.57, 0, −0.52)", "least_direct_gap_eV": 0.26, "least_direct_gap_at": "zone-boundary point k = (1, 0, −0.5)", "band_gap_with_spin_orbit_eV": 0.22, "least_direct_gap_with_spin_orbit_eV": 0.26}, "ground_state": {"method": "r²SCAN", "program": "dft", "energy_above_hull_meV_per_atom": 52, "band_gap_eV": 0.0, "magnetic_order": "none"}, "notes_on_the_results": {"notes": ["At their nearest, the two edges' k-points lie 0.20 Å⁻¹ apart.", "In so narrow a gap the coupling may have inverted the bands, which this calculation doesn't check.", "The remaining notes are on the crystal's structure and ground state.", "The ground state's bands, in r²SCAN, touch or overlap only slightly, and that functional can close a real gap."]}, "run_times": {"this_property": ["HSE06 single point with band energies, 7 runs (9 atoms): from 20 s (80 k-points, bands at 5 k-points) to 37 s (80 k-points, bands at 10 k-points) on 16 vCPUs (Intel Xeon), summing to 3.4 min.", "r²SCAN+SOC single point with band energies (9 atoms, 135 k-points, with a search for the band edges over many further k-points): 25 s on 16 vCPUs (Intel Xeon).", "HSE06+SOC single point with band energies, 3 runs (9 atoms, 48 k-points): from 1.9 min to 4.2 min (both of those: bands at 5 k-points) on 16 vCPUs (Intel Xeon), summing to 9.1 min.", "Together these used 3.4 vCPU-hours."]}}